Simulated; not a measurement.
{"material": "monolayer GaSe on Ti₂CCl₂", "family": "contacts to monolayer semiconductors", "design": {"channel": "GaSe", "contact": "Ti2CCl2", "face": null}, "system": "monolayer GaSe on Ti₂CCl₂", "channel": "GaSe", "contact": "Ti₂CCl₂", "contact_structure": "chlorine-ended MXene", "contact_face": "(0001)", "method": "One unstrained sheet on a slab of the contact, relaxed in r²SCAN+rVV10 by our DFT code, with 0.1 eV of Gaussian smearing, from a structure that the learned potential PET-MAD had chosen and relaxed. The free sheet's HSE06 band edges, with spin–orbit shifts from r²SCAN in VASP, are placed by the electrostatic potential at the sheet's innermost atoms. The values are the cells' weighted mean.", "check_against_measurements": {"summary": "Against published spectra of 18 monolayers on clean conductors (such as those of Bruix et al.), hole barriers were 0.20 eV off (root mean square, and 0.64 at worst), and the change from one channel to another 0.13 eV off, while three monolayer transistors' electron barriers (Xing et al. and Liu et al.) were 0.16 to 0.63 eV under the calculated ones. The change from one contact to another is much less sure: in those spectra it was 0.23 eV off, no better than predicting no change (0.20), and in devices, mostly of thicker flakes that were calculated as one sheet, it was 0.34 eV off against 0.42, a gain that rests on one laboratory's series, with only 5 of 14 large calculated changes measured at half their size or more. One more measured contact gave no result, as its relaxation didn't settle. A later comparison, with one spectrum each of MoSSe, WSSe, PtTe₂, phosphorene, arsenene and PbI₂ (such as that of Sakano et al.), was worse: their hole barriers were 0.38 eV off (0.73 for phosphorene), and a change of channel 0.41 eV, against 0.73 for predicting none. Beyond those, only the dichalcogenides of Mo and W, PtSe₂, InSe and GaSe were compared. The other properties, the metallic compounds and most of the other contacts weren't.", "properties": {"electron barrier": {"bar": "missed, with an error of 0.23 eV in a change of contact in spectra, against 0.20 for predicting no change, though it met the bar in devices and, over all the spectra, for a change of channel", "least_change_taken_as_resolved": "0.45 eV"}, "hole barrier": {"bar": "missed, with an error of 0.23 eV in a change of contact in spectra, against 0.20 for predicting no change, though it met the bar in devices and, over all the spectra, for a change of channel", "least_change_taken_as_resolved": "0.45 eV"}}, "failed": {"a barrier's change between two contacts, against spectra": "an error in a change of 0.23 eV, against a bar of 0.40 and 0.20 for predicting no change, though it beat that against devices"}}, "limits": "This is an ideal, clean and static contact to an undoped sheet, unlike a metal that is evaporated straight onto one. The free sheet's edges are moved rigidly, which leaves out the contact's screening of the gap and the mixing of their states. Barriers read from transistors can be far lower. Only pure Fe, Co and Ni have spin, and no charge density wave is looked for, though a contact's free top layer can relax into one. The sheet can shift one thin slab's work function by up to about 0.3 eV.", "definitions": "The electron barrier is the sheet's conduction edge less the Fermi level, and the hole barrier the Fermi level less its valence edge. The spacing is between the two facing planes of atoms. The work of separation parts the two without letting either relax.", "free_sheet": {"structure": "GaSe type", "lattice_A": [3.75, 3.75], "ionisation_energy_eV": 6.312, "electron_affinity_eV": 3.324}, "values": {"electron_barrier_eV": 1.349, "hole_barrier_eV": 1.639, "work_function_of_slab_underside_eV": 4.629, "vacuum_level_change_on_adding_sheet_eV": 0.047, "rigid_work_of_separation_J_per_m2": 0.223, "spacing_between_outer_planes_A": 3.491}, "cells": [{"contact_thickness": "2 layers", "contact_strains": [0.0102, 0.0102], "area_A2": 36.54, "weight": 0.742, "values": {"electron_barrier_eV": 1.414, "hole_barrier_eV": 1.574, "work_function_of_slab_underside_eV": 4.694, "vacuum_level_change_on_adding_sheet_eV": 0.047, "rigid_work_of_separation_J_per_m2": 0.22, "spacing_between_outer_planes_A": 3.491}, "largest_force_eV_per_A": 0.009, "structure_from_learned_potential": {"cell_A": [[-0.0, 6.496, 0.0], [-5.625, -3.248, 0.0], [0.0, 0.0, 36.44]], "symbols": ["Ga", "Ga", "Se", "Se", "Ga", "Ga", "Se", "Se", "Ga", "Ga", "Se", "Se", "Cl", "Cl", "Cl", "Cl", "Ti", "Ti", "Ti", "Ti", "C", "C", "C", "C", "Ti", "Ti", "Ti", "Ti", "Cl", "Cl", "Cl", "Cl", "Cl", "Cl", "Cl", "Cl", "Ti", "Ti", "Ti", "Ti", "C", "C", "C", "C", "Ti", "Ti", "Ti", "Ti", "Cl", "Cl", "Cl", "Cl"], "positions_A": [[-6.648, 0.514, 28.266], [-6.649, 0.514, 25.824], [-6.65, 2.68, 29.438], [-6.653, 2.68, 24.663], [-2.899, 0.515, 28.268], [-2.901, 0.516, 25.826], [-2.897, 2.681, 29.438], [-2.902, 2.685, 24.666], [-4.774, 3.763, 28.271], [-4.778, 3.761, 25.83], [-4.773, 5.93, 29.44], [-4.771, 5.924, 24.665], [-0.011, 3.254, 21.244], [-2.815, 1.614, 21.245], [0.006, 0.005, 21.248], [-2.817, -1.624, 21.254], [-0.94, 4.875, 19.589], [-3.751, 3.25, 19.59], [-0.939, 1.625, 19.588], [-3.752, 0.0, 19.589], [-1.875, 3.249, 18.49], [-4.688, 1.625, 18.49], [-1.876, 0.001, 18.489], [-4.688, -1.623, 18.489], [-0.0, 3.251, 17.384], [-2.813, 1.627, 17.384], [0.0, 0.003, 17.384], [-2.813, -1.621, 17.385], [-0.938, 4.872, 15.732], [-3.75, 3.248, 15.732], [-0.938, 1.624, 15.732], [-3.75, 0.0, 15.732], [0.0, 3.248, 12.52], [-2.813, 1.624, 12.52], [0.0, 0.0, 12.52], [-2.813, -1.624, 12.52], [-0.938, 4.872, 10.864], [-3.75, 3.248, 10.864], [-0.938, 1.624, 10.864], [-3.75, 0.0, 10.864], [-1.875, 3.248, 9.762], [-4.688, 1.624, 9.762], [-1.875, 0.0, 9.762], [-4.688, -1.624, 9.762], [0.0, 3.248, 8.655], [-2.813, 1.624, 8.655], [0.0, 0.0, 8.655], [-2.813, -1.624, 8.655], [-0.938, 4.872, 7.0], [-3.75, 3.248, 7.0], [-0.938, 1.624, 7.0], [-3.75, 0.0, 7.0]]}, "structure_after_dft": {"cell_A": [[-0.0, 6.496, 0.0], [-5.625, -3.248, 0.0], [0.0, 0.0, 36.44]], "symbols": ["Ga", "Ga", "Se", "Se", "Ga", "Ga", "Se", "Se", "Ga", "Ga", "Se", "Se", "Cl", "Cl", "Cl", "Cl", "Ti", "Ti", "Ti", "Ti", "C", "C", "C", "C", "Ti", "Ti", "Ti", "Ti", "Cl", "Cl", "Cl", "Cl", "Cl", "Cl", "Cl", "Cl", "Ti", "Ti", "Ti", "Ti", "C", "C", "C", "C", "Ti", "Ti", "Ti", "Ti", "Cl", "Cl", "Cl", "Cl"], "positions_A": [[-6.65, 0.514, 28.26], [-6.649, 0.514, 25.828], [-6.651, 2.678, 29.422], [-6.652, 2.678, 24.666], [-2.9, 0.514, 28.26], [-2.899, 0.515, 25.829], [-2.9, 2.679, 29.42], [-2.901, 2.682, 24.669], [-4.777, 3.76, 28.261], [-4.777, 3.76, 25.83], [-4.775, 5.926, 29.42], [-4.772, 5.924, 24.67], [-0.007, 3.252, 21.174], [-2.812, 1.616, 21.174], [0.007, 0.003, 21.176], [-2.813, -1.624, 21.185], [-0.938, 4.873, 19.516], [-3.749, 3.248, 19.516], [-0.938, 1.624, 19.515], [-3.751, -0.001, 19.516], [-1.875, 3.248, 18.436], [-4.688, 1.624, 18.436], [-1.876, 0.0, 18.436], [-4.688, -1.624, 18.436], [-0.0, 3.248, 17.357], [-2.813, 1.624, 17.357], [0.0, -0.0, 17.357], [-2.813, -1.624, 17.357], [-0.938, 4.872, 15.695], [-3.75, 3.248, 15.695], [-0.938, 1.624, 15.695], [-3.75, 0.0, 15.695], [0.0, 3.248, 12.551], [-2.813, 1.624, 12.551], [0.0, 0.0, 12.551], [-2.813, -1.624, 12.551], [-0.938, 4.872, 10.889], [-3.75, 3.248, 10.889], [-0.938, 1.624, 10.889], [-3.75, 0.0, 10.889], [-1.875, 3.248, 9.809], [-4.688, 1.624, 9.809], [-1.875, 0.0, 9.809], [-4.688, -1.624, 9.809], [0.0, 3.248, 8.73], [-2.813, 1.624, 8.73], [0.0, 0.0, 8.73], [-2.813, -1.624, 8.73], [-0.938, 4.872, 7.068], [-3.75, 3.248, 7.068], [-0.938, 1.624, 7.068], [-3.75, 0.0, 7.068]]}}, {"contact_thickness": "2 layers", "contact_strains": [-0.0294, -0.0294], "area_A2": 109.62, "weight": 0.258, "values": {"electron_barrier_eV": 1.162, "hole_barrier_eV": 1.826, "work_function_of_slab_underside_eV": 4.444, "vacuum_level_change_on_adding_sheet_eV": 0.046, "rigid_work_of_separation_J_per_m2": 0.232, "spacing_between_outer_planes_A": 3.49}, "largest_force_eV_per_A": 0.01, "structure_from_learned_potential": {"cell_A": [[11.251, 0.0, 0.0], [-5.625, 9.743, 0.0], [0.0, 0.0, 36.715]], "symbols": ["Ga", "Ga", "Se", "Se", "Ga", "Ga", "Se", "Se", "Ga", "Ga", "Se", "Se", "Ga", "Ga", "Se", "Se", "Ga", "Ga", "Se", "Se", "Ga", "Ga", "Se", "Se", "Ga", "Ga", "Se", "Se", "Ga", "Ga", "Se", "Se", "Ga", "Ga", "Se", "Se", "Cl", "Cl", "Cl", "Cl", "Cl", "Cl", "Cl", "Cl", "Cl", "Cl", "Cl", "Cl", "Cl", "Ti", "Ti", "Ti", "Ti", "Ti", "Ti", "Ti", "Ti", "Ti", "Ti", "Ti", "Ti", "Ti", "C", "C", "C", "C", "C", "C", "C", "C", "C", "C", "C", "C", "C", "Ti", "Ti", "Ti", "Ti", "Ti", "Ti", "Ti", "Ti", "Ti", "Ti", "Ti", "Ti", "Ti", "Cl", "Cl", "Cl", "Cl", "Cl", "Cl", "Cl", "Cl", "Cl", "Cl", "Cl", "Cl", "Cl", "Cl", "Cl", "Cl", "Cl", "Cl", "Cl", "Cl", "Cl", "Cl", "Cl", "Cl", "Cl", "Cl", "Ti", "Ti", "Ti", "Ti", "Ti", "Ti", "Ti", "Ti", "Ti", "Ti", "Ti", "Ti", "Ti", "C", "C", "C", "C", "C", "C", "C", "C", "C", "C", "C", "C", "C", "Ti", "Ti", "Ti", "Ti", "Ti", "Ti", "Ti", "Ti", "Ti", "Ti", "Ti", "Ti", "Ti", "Cl", "Cl", "Cl", "Cl", "Cl", "Cl", "Cl", "Cl", "Cl", "Cl", "Cl", "Cl", "Cl"], "positions_A": [[7.102, 1.787, 28.544], [7.099, 1.781, 26.104], [7.103, 3.956, 29.711], [7.1, 3.948, 24.951], [5.228, 5.042, 28.546], [5.226, 5.042, 26.107], [5.232, 7.209, 29.712], [5.238, 7.211, 24.947], [3.355, 8.289, 28.543], [3.355, 8.29, 26.101], [3.356, 10.455, 29.713], [3.353, 10.452, 24.934], [10.853, 1.794, 28.542], [10.852, 1.794, 26.099], [10.853, 3.959, 29.714], [10.85, 3.958, 24.931], [8.978, 5.04, 28.544], [8.979, 5.037, 26.102], [8.981, 7.206, 29.714], [8.982, 7.202, 24.936], [7.108, 8.292, 28.544], [7.112, 8.293, 26.102], [7.103, 10.458, 29.714], [7.102, 10.457, 24.932], [14.602, 1.796, 28.544], [14.598, 1.795, 26.102], [14.601, 3.963, 29.711], [14.594, 3.967, 24.949], [12.724, 5.046, 28.544], [12.718, 5.048, 26.103], [12.73, 7.21, 29.715], [12.729, 7.213, 24.935], [10.854, 8.289, 28.544], [10.852, 8.288, 26.102], [10.851, 10.455, 29.715], [10.845, 10.452, 24.937], [-0.004, -0.004, 21.53], [3.035, 0.751, 21.529], [0.871, 2.995, 21.529], [-1.303, 5.249, 21.528], [-3.471, 7.497, 21.522], [6.067, 1.505, 21.52], [3.904, 3.744, 21.505], [1.733, 5.985, 21.522], [-0.432, 8.244, 21.532], [9.087, 2.254, 21.528], [6.921, 4.505, 21.505], [4.754, 6.737, 21.506], [2.596, 8.988, 21.53], [6.057, 7.997, 19.827], [-2.162, 8.747, 19.833], [1.3, 1.25, 19.835], [-0.864, 3.5, 19.834], [-3.028, 5.751, 19.826], [0.868, 9.494, 19.833], [4.331, 1.998, 19.826], [2.165, 4.246, 19.827], [0.0, 6.497, 19.833], [9.52, 0.501, 19.835], [7.36, 2.751, 19.826], [5.194, 4.998, 19.817], [3.027, 7.245, 19.827], [-3.894, 9.245, 18.699], [4.762, 0.248, 18.698], [2.596, 2.496, 18.697], [0.432, 4.747, 18.699], [-1.73, 6.997, 18.698], [7.79, 0.998, 18.699], [5.627, 3.246, 18.691], [3.46, 5.496, 18.692], [1.297, 7.744, 18.698], [-0.432, 1.749, 18.702], [8.657, 3.999, 18.697], [6.491, 6.248, 18.692], [4.326, 8.495, 18.698], [-0.002, 0.003, 17.563], [3.028, 0.75, 17.562], [0.863, 2.999, 17.562], [-1.298, 5.249, 17.562], [-3.462, 7.499, 17.56], [6.058, 1.499, 17.56], [3.892, 3.748, 17.557], [1.727, 5.998, 17.56], [-0.434, 8.246, 17.562], [9.087, 2.25, 17.562], [6.924, 4.499, 17.557], [4.757, 6.749, 17.558], [2.594, 8.996, 17.562], [6.058, 7.995, 15.872], [-2.164, 8.744, 15.872], [1.298, 1.249, 15.872], [-0.865, 3.498, 15.872], [-3.029, 5.746, 15.872], [0.865, 9.494, 15.872], [4.327, 1.999, 15.872], [2.164, 4.247, 15.872], [0.0, 6.496, 15.872], [9.52, 0.5, 15.872], [7.356, 2.748, 15.872], [5.193, 4.997, 15.872], [3.029, 7.245, 15.872], [0.0, 0.0, 12.654], [3.029, 0.75, 12.654], [0.865, 2.998, 12.654], [-1.298, 5.246, 12.654], [-3.462, 7.495, 12.654], [6.058, 1.499, 12.654], [3.894, 3.748, 12.654], [1.731, 5.996, 12.654], [-0.433, 8.244, 12.654], [9.087, 2.248, 12.654], [6.924, 4.497, 12.654], [4.76, 6.745, 12.654], [2.596, 8.994, 12.654], [6.058, 7.995, 10.962], [-2.164, 8.744, 10.962], [1.298, 1.249, 10.962], [-0.865, 3.498, 10.962], [-3.029, 5.746, 10.962], [0.865, 9.494, 10.962], [4.327, 1.999, 10.962], [2.164, 4.247, 10.962], [0.0, 6.496, 10.962], [9.52, 0.5, 10.962], [7.356, 2.748, 10.962], [5.193, 4.997, 10.962], [3.029, 7.245, 10.962], [-3.894, 9.244, 9.827], [4.76, 0.25, 9.827], [2.596, 2.498, 9.827], [0.433, 4.747, 9.827], [-1.731, 6.995, 9.827], [7.789, 0.999, 9.827], [5.625, 3.248, 9.827], [3.462, 5.496, 9.827], [1.298, 7.745, 9.827], [-0.433, 1.749, 9.827], [8.654, 3.997, 9.827], [6.491, 6.246, 9.827], [4.327, 8.494, 9.827], [0.0, 0.0, 8.692], [3.029, 0.75, 8.692], [0.865, 2.998, 8.692], [-1.298, 5.246, 8.692], [-3.462, 7.495, 8.692], [6.058, 1.499, 8.692], [3.894, 3.748, 8.692], [1.731, 5.996, 8.692], [-0.433, 8.244, 8.692], [9.087, 2.248, 8.692], [6.924, 4.497, 8.692], [4.76, 6.745, 8.692], [2.596, 8.994, 8.692], [6.058, 7.995, 7.0], [-2.164, 8.744, 7.0], [1.298, 1.249, 7.0], [-0.865, 3.498, 7.0], [-3.029, 5.746, 7.0], [0.865, 9.494, 7.0], [4.327, 1.999, 7.0], [2.164, 4.247, 7.0], [0.0, 6.496, 7.0], [9.52, 0.5, 7.0], [7.356, 2.748, 7.0], [5.193, 4.997, 7.0], [3.029, 7.245, 7.0]]}, "structure_after_dft": {"cell_A": [[11.251, 0.0, 0.0], [-5.625, 9.743, 0.0], [0.0, 0.0, 36.715]], "symbols": ["Ga", "Ga", "Se", "Se", "Ga", "Ga", "Se", "Se", "Ga", "Ga", "Se", "Se", "Ga", "Ga", "Se", "Se", "Ga", "Ga", "Se", "Se", "Ga", "Ga", "Se", "Se", "Ga", "Ga", "Se", "Se", "Ga", "Ga", "Se", "Se", "Ga", "Ga", "Se", "Se", "Cl", "Cl", "Cl", "Cl", "Cl", "Cl", "Cl", "Cl", "Cl", "Cl", "Cl", "Cl", "Cl", "Ti", "Ti", "Ti", "Ti", "Ti", "Ti", "Ti", "Ti", "Ti", "Ti", "Ti", "Ti", "Ti", "C", "C", "C", "C", "C", "C", "C", "C", "C", "C", "C", "C", "C", "Ti", "Ti", "Ti", "Ti", "Ti", "Ti", "Ti", "Ti", "Ti", "Ti", "Ti", "Ti", "Ti", "Cl", "Cl", "Cl", "Cl", "Cl", "Cl", "Cl", "Cl", "Cl", "Cl", "Cl", "Cl", "Cl", "Cl", "Cl", "Cl", "Cl", "Cl", "Cl", "Cl", "Cl", "Cl", "Cl", "Cl", "Cl", "Cl", "Ti", "Ti", "Ti", "Ti", "Ti", "Ti", "Ti", "Ti", "Ti", "Ti", "Ti", "Ti", "Ti", "C", "C", "C", "C", "C", "C", "C", "C", "C", "C", "C", "C", "C", "Ti", "Ti", "Ti", "Ti", "Ti", "Ti", "Ti", "Ti", "Ti", "Ti", "Ti", "Ti", "Ti", "Cl", "Cl", "Cl", "Cl", "Cl", "Cl", "Cl", "Cl", "Cl", "Cl", "Cl", "Cl", "Cl"], "positions_A": [[7.101, 1.786, 28.531], [7.1, 1.781, 26.1], [7.102, 3.954, 29.689], [7.1, 3.949, 24.95], [5.226, 5.04, 28.535], [5.227, 5.041, 26.106], [5.229, 7.208, 29.689], [5.235, 7.208, 24.948], [3.352, 8.288, 28.531], [3.353, 8.291, 26.099], [3.353, 10.453, 29.692], [3.352, 10.451, 24.93], [10.851, 1.792, 28.527], [10.851, 1.792, 26.093], [10.851, 3.955, 29.692], [10.85, 3.958, 24.931], [8.977, 5.039, 28.532], [8.979, 5.038, 26.1], [8.977, 7.204, 29.694], [8.982, 7.202, 24.936], [7.107, 8.291, 28.531], [7.112, 8.293, 26.099], [7.1, 10.455, 29.692], [7.102, 10.455, 24.93], [14.6, 1.792, 28.531], [14.598, 1.792, 26.099], [14.598, 3.959, 29.689], [14.596, 3.964, 24.95], [12.722, 5.043, 28.532], [12.718, 5.047, 26.1], [12.728, 7.207, 29.694], [12.727, 7.212, 24.936], [10.852, 8.288, 28.533], [10.852, 8.287, 26.101], [10.849, 10.453, 29.693], [10.845, 10.45, 24.937], [-0.004, -0.002, 21.457], [3.033, 0.75, 21.454], [0.87, 2.996, 21.456], [-1.301, 5.25, 21.454], [-3.469, 7.497, 21.449], [6.064, 1.504, 21.447], [3.901, 3.746, 21.435], [1.732, 5.989, 21.449], [-0.432, 8.245, 21.459], [9.087, 2.254, 21.455], [6.921, 4.503, 21.434], [4.755, 6.74, 21.436], [2.595, 8.991, 21.455], [6.057, 7.995, 19.75], [-2.163, 8.744, 19.755], [1.298, 1.249, 19.756], [-0.865, 3.498, 19.756], [-3.029, 5.748, 19.75], [0.866, 9.493, 19.755], [4.329, 1.998, 19.749], [2.164, 4.246, 19.75], [-0.0, 6.496, 19.755], [9.519, 0.5, 19.756], [7.357, 2.749, 19.75], [5.192, 4.997, 19.743], [3.027, 7.244, 19.75], [-3.894, 9.244, 18.645], [4.761, 0.248, 18.644], [2.596, 2.497, 18.643], [0.432, 4.747, 18.644], [-1.73, 6.997, 18.644], [7.79, 0.999, 18.644], [5.626, 3.247, 18.638], [3.46, 5.496, 18.639], [1.297, 7.745, 18.644], [-0.433, 1.749, 18.647], [8.656, 3.998, 18.643], [6.491, 6.248, 18.639], [4.326, 8.495, 18.643], [-0.0, 0.001, 17.536], [3.029, 0.748, 17.535], [0.865, 2.997, 17.536], [-1.298, 5.247, 17.535], [-3.461, 7.496, 17.534], [6.059, 1.497, 17.534], [3.894, 3.746, 17.532], [1.729, 5.996, 17.534], [-0.433, 8.244, 17.535], [9.088, 2.248, 17.535], [6.925, 4.497, 17.532], [4.759, 6.747, 17.532], [2.596, 8.994, 17.535], [6.058, 7.995, 15.836], [-2.164, 8.744, 15.836], [1.298, 1.249, 15.836], [-0.865, 3.498, 15.836], [-3.029, 5.746, 15.836], [0.865, 9.494, 15.836], [4.327, 1.999, 15.836], [2.164, 4.247, 15.836], [0.0, 6.496, 15.836], [9.52, 0.5, 15.836], [7.356, 2.748, 15.836], [5.193, 4.997, 15.836], [3.029, 7.245, 15.836], [0.0, 0.0, 12.684], [3.029, 0.75, 12.684], [0.865, 2.998, 12.684], [-1.298, 5.246, 12.684], [-3.462, 7.495, 12.684], [6.058, 1.499, 12.684], [3.894, 3.748, 12.684], [1.731, 5.996, 12.684], [-0.433, 8.244, 12.684], [9.087, 2.248, 12.684], [6.924, 4.497, 12.684], [4.76, 6.745, 12.684], [2.596, 8.994, 12.684], [6.058, 7.995, 10.986], [-2.164, 8.744, 10.986], [1.298, 1.249, 10.986], [-0.865, 3.498, 10.986], [-3.029, 5.746, 10.986], [0.865, 9.494, 10.986], [4.327, 1.999, 10.986], [2.164, 4.247, 10.986], [0.0, 6.496, 10.986], [9.52, 0.5, 10.986], [7.356, 2.748, 10.986], [5.193, 4.997, 10.986], [3.029, 7.245, 10.986], [-3.894, 9.244, 9.877], [4.76, 0.25, 9.877], [2.596, 2.498, 9.877], [0.433, 4.747, 9.877], [-1.731, 6.995, 9.877], [7.789, 0.999, 9.877], [5.625, 3.248, 9.877], [3.462, 5.496, 9.877], [1.298, 7.745, 9.877], [-0.433, 1.749, 9.877], [8.654, 3.997, 9.877], [6.491, 6.246, 9.877], [4.327, 8.494, 9.877], [0.0, 0.0, 8.769], [3.029, 0.75, 8.769], [0.865, 2.998, 8.769], [-1.298, 5.246, 8.769], [-3.462, 7.495, 8.769], [6.058, 1.499, 8.769], [3.894, 3.748, 8.769], [1.731, 5.996, 8.769], [-0.433, 8.244, 8.769], [9.087, 2.248, 8.769], [6.924, 4.497, 8.769], [4.76, 6.745, 8.769], [2.596, 8.994, 8.769], [6.058, 7.995, 7.071], [-2.164, 8.744, 7.071], [1.298, 1.249, 7.071], [-0.865, 3.498, 7.071], [-3.029, 5.746, 7.071], [0.865, 9.494, 7.071], [4.327, 1.999, 7.071], [2.164, 4.247, 7.071], [0.0, 6.496, 7.071], [9.52, 0.5, 7.071], [7.356, 2.748, 7.071], [5.193, 4.997, 7.071], [3.029, 7.245, 7.071]]}}], "run_times": ["starting structure from the learned potential PET-MAD, 2 runs (52 to 166 atoms): 30 to 60 s each on 16 vCPUs (AMD EPYC).", "r²SCAN+rVV10 relaxation in our DFT code (52 atoms): 166 s on 16 vCPUs (AMD EPYC).", "r²SCAN+rVV10 single point in our DFT code (52 atoms): 225 s on 16 vCPUs (AMD EPYC).", "r²SCAN+rVV10 single points on the whole and its two parts in our DFT code (52 atoms): 82 s on 16 vCPUs (AMD EPYC).", "r²SCAN+rVV10 relaxation in our DFT code (166 atoms): 397 s on 60 vCPUs (AMD EPYC).", "r²SCAN+rVV10 single point in our DFT code (166 atoms): 486 s on 60 vCPUs (Intel Xeon).", "r²SCAN+rVV10 single points on the whole and its two parts in our DFT code (166 atoms): 193 s on 60 vCPUs (AMD EPYC)."]}